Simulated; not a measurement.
{"formula": "ScMn4P2", "space_group": "P4_2/mnm", "property": "magnetocrystalline anisotropy and orbital moments", "method": {"name": "r²SCAN with spin–orbit coupling, in the projected form, by second variation, summed by tetrahedra, without the spins' canting", "program": "dft", "known_error": "On 20 ferromagnetic metals in our tests, given their measured structures and orders, it had the measured easy direction for 16 and the anisotropy constant within a factor of two for 10, but another order can reverse its sign. r²SCAN has no unique form for spins that can tilt. On 60 random magnets with small cells, in the DFT code but with smearing, older PAW data and coarser k-meshes, the spin–orbit part in its multicollinear form, which we trust less, differed from the projected form's by a median of 21%, and had the other sign for 6."}, "notes": ["The anisotropy is for 0 K, and includes the dipolar energy. We haven't tested the orbital moments against measurements.", "The remaining notes are on the crystal's structure and ground state.", "r²SCAN can give a metal moments that are too large, or that the real one lacks, and can choose the wrong order."], "values": {"anisotropy_constant_MJ_per_m3": 0.56, "anisotropy_energy_meV_per_magnetic_atom": 0.082, "easy_axis": "c", "direction_is_clear_of_the_k_point_error": true, "orbital_moments_μB": {"spins along c": {"Sc": -0.004, "Mn": 0.02}, "spins along a": {"Sc": -0.002, "Mn": 0.012}}}, "structure": {"cell": {"a": 7.141, "c": 3.716}, "sites": [["Sc", "2a", 0, 0, 0], ["Mn", "8i", 0.1577, 0.5899, 0], ["P", "4f", 0.2938, 0.2938, 0]], "relaxed_in": "r²SCAN", "starting_structure": "a calculated one, made by putting other elements into a structure from the Materials Project or the Crystallography Open Database and relaxing it with the learned potential PET-OMat"}, "ground_state": {"method": "r²SCAN", "program": "dft", "energy_above_hull_meV_per_atom": 40, "magnetic_order": "antiferromagnetic"}, "notes_on_the_results": {"notes": ["In the calculated order, spins are parallel out to 2.59 Å, and opposed in all of the Mn–Mn pairs at 2.61 Å and in none at 3.72 Å. The real crystal's pattern can be another.", "Spin–orbit coupling is added to the collinear state by second variation. In r²SCAN the spin moments within atomic spheres are Sc ±0.15, Mn ±2.72 μB.", "The easy axis is c. Spins at right angles to it, along a, cost 0.082 meV per magnetic atom more, so K = 0.56 MJ/m³, to within about 0.01 from the k-points and how they are summed.", "In meV per magnetic atom, the energy along a less that along c is made of +0.128 from spin–orbit coupling in second variation with smearing, +0.000 from removing the smearing and −0.046 from the dipolar fields between the atoms (without a sample's shape). Half the change in each element's spin–orbit energy is Sc −0.001, Mn +0.129, P −0.002. That splits what two elements cause together equally between them, and would add up to the first part if second order were exact.", "Orbital moments are means over a site's atoms, projected on orthogonalised (Löwdin) atomic orbitals, in second variation, and positive where parallel to the atom's spin.", "The dipolar part is summed over the spin density of the run without spin–orbit coupling. It leaves out each atom's field on itself, taking an atom to be all the points that lie nearest to it. With touching spheres as the atoms, it would be −0.045 meV per magnetic atom, in place of −0.046.", "In its projected form, r²SCAN sees the spin density only along the direction that is being tested, so a tilt of the spins away from that direction has no exchange field. Symmetry lets the spins cant when they lie along some of these directions. The projected form leaves out the energy of that canting, which can exceed the whole anisotropy, and reverse its sign.", "The finest k-mesh has 2,000 points. The directions' energies are summed on it by tetrahedra, which have no smearing but converge more slowly with the k-mesh. The density, the spin and orbital moments and the elements' shares have a Gaussian smearing of 0.1 eV. The PAW data and the cutoff, of 528 eV, are the defaults of the DFT code."]}, "run_times": {"this_property": ["r²SCAN single point (14 atoms, 250 k-points, spin-polarised): 24 s on 8 vCPUs (Intel Xeon).", "NumPy and SciPy, dipolar sum over the spin density: 6 s on 8 vCPUs (Intel Xeon).", "r²SCAN single point with force-theorem magnetic anisotropy, continued from the converged state (14 atoms, 250 k-points, 2,000-point k-mesh for the non-self-consistent bands, spin-polarised): 4.5 min on 8 vCPUs (Intel Xeon).", "Together these used 40 vCPU-minutes."]}}